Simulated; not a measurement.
{"formula": "PbSn3Te4", "space_group": "Pm-3m", "property": "vacancy", "of": {"defect": "Te vacancy", "site": ["Te", "1b", 0.5, 0.5, 0.5], "charge": 0}, "method": {"name": "r²SCAN+rVV10 supercell, relaxed in a fixed cell", "program": "dft", "known_error": "In 25 pure metals the vacancy's energy was 0.3 eV from the measured one on average and up to 1.1 eV off, and five vacancies other than O's in compounds with a gap were 0.2 to 1.1 eV too low; no alloy or metallic compound was checked, and of magnetic compounds only two oxides, whose O vacancies were 0.3 and 0.9 eV too high."}, "notes": ["It is in a supercell of 64 atoms that repeats every 12.7 Å.", "In the compound the chemical potential of Te is at most its element's, and wherever it is lower, the vacancy costs less by as much.", "Only the neutral defect was calculated, though in a crystal with a gap a charged one may cost less.", "An element's sites are numbered in the order in which the structure lists them.", "The values leave out spin–orbit coupling.", "The remaining notes are on the crystal's structure and ground state.", "Without spin–orbit coupling, the gap in r²SCAN+rVV10 of a compound of Pb, Bi or Po can be far wider than the real one, as it is in PbTe and Bi₂Te₃."], "structure": {"cell": {"a": 6.375}, "sites": [["Pb", "1a", 0, 0, 0], ["Sn", "3c", 0, 0.5, 0.5], ["Te", "1b", 0.5, 0.5, 0.5], ["Te", "3d", 0.5, 0, 0]], "relaxed_in": "r²SCAN+rVV10", "starting_structure": "an ordered model of a disordered alloy, made by putting other elements into a structure from the Materials Project or the Crystallography Open Database and relaxing it with the learned potential PET-OMat"}, "values": {"formation_energy_with_its_atom_put_in_its_element_eV": 2.12, "element_as": "trigonal Te (space group P3_121)", "change_of_net_moment_muB": 0.0}, "ground_state": {"method": "r²SCAN+rVV10", "program": "dft", "energy_above_hull_meV_per_atom": 5, "magnetic_order": "none"}, "notes_on_the_results": {"notes": ["Of the sites that DFT relaxed, the cheapest is Te1. With no atom moved, it would take 2.99 eV in a run without spin, and perhaps far less with spin.", "Relaxing moves the nearest atoms: 6 Sn by between 0.57 Å inwards and 0.12 Å outwards. The distances that shorten by 0.4 Å or more, to under 3.6 Å, are 3 Sn–Sn from 4.51 to 3.36 Å.", "The crystal's gap in r²SCAN+rVV10 is 0.08 eV, and the vacancy leaves no level deep in it, and no free electrons or holes. Its filled levels lie in the valence band or near it, so any electrons that it frees lie that low, which doesn't rule out a deep donor.", "The vacancy is set against the supercell relaxed without it, which lies 0.04 eV under the undistorted crystal. A learned potential (PET-OMat) gave DFT its first guesses. It also pushed the atoms around this vacancy to look for other minima, and the lowest that it reached in that way led DFT to the form that counts. Such a search can miss a still lower one. Also relaxed: Te2 from a pushed guess, 0.01 eV higher (its largest move is Sn's 0.69 Å and its shortest new contact is Sn–Sn at 3.34 Å); Te2 from its first guess, 0.75 eV higher (its largest move is Pb's 0.40 Å); Te1 from its first guess, 0.88 eV higher (its largest move is Sn's 0.07 Å)."]}, "run_times": {"this_property": ["The learned potential PET-OMat, relaxations of a supercell with a vacancy (63 atoms, 2 defect positions): 36 s on 16 vCPUs (AMD EPYC).", "r²SCAN+rVV10 relaxation in a fixed cell, 6 runs (4 k-points): from 23 s (63 atoms, 4 steps) to 77 s (63 atoms, 11 steps) on 16 vCPUs (AMD EPYC), summing to 4.6 min.", "r²SCAN+rVV10 single point, 14 runs: from 21 s (63 atoms, 4 k-points) to 1.7 min (63 atoms, 3×3×3 k-mesh) on 16 vCPUs (AMD EPYC), summing to 11 min.", "r²SCAN+rVV10 single point, 3 runs: from 4 s (8 atoms, 32 k-points) to 28 s (63 atoms, 4 k-points) on 4 vCPUs (AMD EPYC), summing to 42 s.", "Together these used 4.5 vCPU-hours.", "Its runs, timed or not, include those on the perfect crystal, but not any shared ones behind its element's energy."]}}